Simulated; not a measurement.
{"material": "amorphous Hf₅₄Zr₄₆ oxide", "nominal_atomic_percent": {"Hf": 18.0, "O": 66.67, "Zr": 15.33}, "how_its_cells_were_made": "The learned potential PET-MAD-S 1.6 cooled 6 melts of about 100 atoms (starting temperature 4100 to 4500 K) at 91 to 98 K/ps, with its pressure corrected to DFT's, to 45% of their starting temperature, and then to 300 K in a few ps. VASP, in r²SCAN+rVV10 without spin, then relaxed each glass's atoms and volume at 0 K. Springs kept the hot anions from pairing. So fast a quench leaves more disorder than a real glass has, and the composition may really crystallise or unmix.", "cell": "Number 4 of 6. One cell's values scatter about the glass's.", "atoms_in_the_cell": {"Hf": 18, "O": 66, "Zr": 15}, "structure": {"method": "A learned potential's quench, last relaxed in r²SCAN+rVV10 by our DFT code.", "cubic_cell_side_angstrom": 10.874, "positions_angstrom": {"Hf": [[7.06, 0.42, 3.3], [8.14, 8.03, 2.57], [4.93, 0.13, 0.94], [3.04, 5.98, 3.61], [0.83, 3.75, 3.25], [7.54, 5.03, 1.38], [6.24, 5.87, 4.31], [2.47, 0.54, 8.84], [4.14, 7.34, 6.36], [10.38, 9.21, 7.67], [2.17, 3.02, 0.41], [1.65, 0.25, 1.76], [8.27, 3.16, 4.66], [5.4, 1.43, 6.09], [8.93, 6.27, 6.36], [1.18, 5.72, 6.45], [10.01, 9.74, 10.81], [5.36, 9.52, 8.48]], "O": [[8.92, 6.1, 2.42], [6.34, 9.94, 1.91], [0.93, 9.49, 0.85], [7.72, 7.3, 4.92], [2.79, 3.88, 2.34], [6.95, 2.52, 7.03], [3.55, 8.7, 7.86], [4.4, 10.76, 9.83], [9.11, 2.41, 9.14], [2.34, 8.11, 3.14], [9.93, 8.18, 9.46], [0.19, 4.25, 1.27], [9.52, 2.16, 6.43], [3.64, 0.79, 7.04], [8.97, 10.54, 6.37], [2.01, 4.44, 4.92], [8.87, 1.3, 3.85], [9.52, 10.63, 8.92], [8.58, 8.54, 0.69], [6.48, 0.09, 7.58], [5.78, 8.52, 6.69], [7.64, 4.8, 5.75], [1.59, 0.91, 10.66], [4.62, 7.2, 4.42], [3.79, 7.7, 10.34], [9.92, 3.95, 4.05], [3.4, 9.98, 1.63], [3.9, 1.93, 4.6], [3.49, 1.63, 1.46], [9.56, 0.6, 0.75], [0.58, 3.22, 9.87], [5.45, 4.3, 1.27], [6.41, 2.17, 4.41], [0.32, 9.56, 5.78], [5.97, 1.56, 1.95], [8.25, 9.62, 3.87], [0.61, 7.36, 7.65], [1.74, 3.87, 7.35], [4.46, 3.29, 6.95], [6.67, 6.29, 10.84], [0.97, 1.99, 4.71], [3.71, 6.47, 1.77], [1.29, 9.66, 8.84], [2.29, 7.07, 5.38], [4.62, 4.68, 4.0], [6.72, 8.63, 9.43], [3.19, 2.39, 9.47], [6.11, 10.63, 4.97], [7.83, 5.79, 8.15], [1.14, 1.42, 7.51], [10.27, 4.87, 7.14], [10.28, 8.06, 2.66], [1.24, 7.09, 0.01], [8.28, 3.24, 0.97], [0.62, 10.46, 3.42], [2.98, 4.75, 10.47], [9.16, 5.75, 10.8], [10.57, 6.71, 5.29], [6.54, 6.78, 2.54], [0.77, 2.09, 1.89], [1.05, 5.89, 2.98], [5.26, 4.84, 9.11], [5.41, 5.82, 6.43], [7.19, 4.28, 3.31], [8.69, 8.11, 7.18], [2.89, 6.14, 7.77]], "Zr": [[8.34, 1.07, 7.79], [7.45, 9.2, 5.77], [2.5, 2.38, 5.97], [8.15, 7.18, 9.68], [4.71, 3.02, 2.81], [4.73, 5.82, 0.14], [3.43, 4.15, 8.55], [0.65, 8.23, 4.16], [2.07, 7.73, 9.0], [10.62, 6.24, 1.3], [10.74, 3.06, 7.99], [6.4, 4.47, 7.5], [10.45, 0.49, 4.89], [2.64, 8.11, 1.17], [9.91, 2.52, 0.32]]}}, "density": {"method": "The volume that VASP's r²SCAN+rVV10 gave after the learned potential's quench.", "known_error": "It was 4% from the measured density (root mean square) in 45 oxide glasses and dense films.", "g_per_cm3": 7.28}, "thermal_conductivity": {"method": "Calculated by the harmonic theory of Allen and Feldman, in r²SCAN+rVV10 without spin, by our plane-wave PAW DFT code. That relaxed the cell's atoms again at its volume, to 0.003 eV/Å, and found its force constants by perturbation theory, at 500 eV and Γ. They were interpolated to 4×4×4 wavevectors, with the long-ranged forces of the Born charges. A mode's diffusivity sums its couplings to the others by the heat flux, and we gave that sum's delta function a Gaussian's standard deviation of 1.1 meV, which is four spacings of the lower half of the modes. The modes have Bose–Einstein statistics, and the structure is frozen at every temperature. Anharmonicity, the long free paths of sound waves, any electrons' heat and a film's interfaces are left out.", "known_error": "It usually reads low, and it failed its check on films. For about 55 bulk oxide glasses at room temperature, it gave a median 0.8 of the measured value, and 0.65 to 1.1 for eight in ten. About a quarter of those were measured as diffusivities, which we multiplied by our own heat capacities. For 19 oxide and nitride films the median was 0.8 too, but that range was 0.5 to 1.6, and it predicted the changes between one laboratory's films no better than assuming none. In–Zn and In–Ga–Zn oxides read 0.45 to 0.75, and no oxide of Hf or Zr could be checked. Other temperatures are nearly unchecked, and the cold values can be much lower still, as Si₃N₄'s was at 100 K.", "cautions": ["Some of these results are doubtful; see the notes after them."], "at_300_k_w_per_m_k": 0.817, "along_x_y_and_z_at_300_k_w_per_m_k": [0.827, 0.846, 0.779], "by_temperature_w_per_m_k": {"100 K": 0.39, "150 K": 0.551, "200 K": 0.671, "250 K": 0.756, "300 K": 0.817, "400 K": 0.893, "500 K": 0.934, "600 K": 0.959}, "notes_on_the_results": {"cautions": ["In this cell, some interpolated modes away from Γ are imaginary, and are left out."]}}, "dielectric_response": {"method": "Perturbation theory in r²SCAN+rVV10 by our DFT code, on a shifted 2×2×2 mesh, with the ions' part from the harmonic modes at Γ. One soft mode can dominate that part in a cell.", "known_error": "These weren't themselves checked against measurements. In 356 oxide cells both constants were a median 2% above those of a method in VASP, whose static constant erred by about 25% against measured oxides. That one was 1.6 to 1.8 times too high for five of nine films with much La or Zr, and only 0.4 to 0.6 of the four highest measured constants, those of Nb₂O₅, SrTa₂O₆, LaLuO₃ and a bismuth borate.", "electronic_dielectric_constant": 4.33, "static_dielectric_constant": 20.9, "mean_born_charges_e": {"Hf": 4.95, "O": -2.52, "Zr": 5.12}}, "run_times": ["r²SCAN+rVV10 relaxation, perturbation theory with a field and Allen–Feldman sums in our DFT code (99 atoms): 754 s on 16 vCPUs (AMD EPYC)."]}